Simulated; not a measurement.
{"formula": "Mo3Sb7", "space_group": "Im-3m", "property": "sound speeds, the Debye temperature, and rough estimates of the thermal conductivity", "method": {"name": "Christoffel's equation for sound, starting from the crystal as relaxed in PBE+D3", "program": "dft", "run_in": "PBE+D3", "by_quantity": ["Debye temperature, longitudinal speed of sound, transverse speed of sound: PBE+D3, from the elastic constants"], "in_general": "The elastic constants, from strained cells in the ground state's own method, give the speeds and the Debye temperature. Cahill's model gives the conductivity of a glass, and Slack's formula a rough one for the crystal, with no scattering calculated and the anharmonicity guessed from Poisson's ratio. In our test on 51 measured crystals, with r²SCAN's elastic constants, Slack's was typically off by a factor of 2.6, either way. The ground state's own program gives the stresses. Our own scripts fit the elastic constants to them, and apply the published formulas."}, "values": {"longitudinal_sound_speed_of_a_polycrystal_in_km/s": 4.77, "shear_sound_speed_of_a_polycrystal_in_km/s": 2.58, "Debye_mean_of_the_sound_speeds_in_km/s": 2.87, "highest_sound_speed_in_any_direction_in_km/s": 4.9, "lowest_sound_speed_in_any_direction_in_km/s": 2.34, "acoustic_impedance_of_a_polycrystal_in_MRayl": 41.6, "Debye_temperature_from_the_elastic_constants_in_K": 306, "least_lattice_thermal_conductivity_at_300_K_by_Cahill's_model_in_W/(m_K)": 0.66, "lattice_thermal_conductivity_at_300_K_by_Slack's_formula_in_W/(m_K)": null}, "structure": {"cell": {"a": 9.536}, "sites": [["Mo", "12e", 0.3424, 0, 0], ["Sb", "12d", 0.25, 0, 0.5], ["Sb", "16f", 0.1615, 0.1615, 0.1615]], "relaxed_in": "PBE+D3", "starting_structure": "a calculated one from the Alexandria database"}, "notes_on_the_results": {"notes": ["Sound, from the elastic constants by the DFT code's PBE+D3: in a polycrystal 4.77 km/s lengthwise and 2.58 in shear, from a bulk modulus of 121 GPa, a shear modulus of 57.9 GPa and a density of 8.73 g/cm³. Its acoustic impedance is 41.6 MRayl.", "The three waves' speeds in km/s are 4.60, 2.75 and 2.75 along a. Over all directions they range from 2.34 to 4.90.", "Debye temperature: 306 K, from a mean speed of 2.87 km/s, which is over the single crystal's directions and weights the slowest waves most.", "Cahill's model gives 0.66 W/(m K) at 300 K for the conductivity that its lattice would have as a glass, which is roughly the least that it could have.", "In PBE+D3 it is a metal, whose electrons carry and scatter heat, so Slack's estimate is left out."]}, "run_times": {"this_calculation": ["PBE+D3 relaxation in a fixed cell for the elastic constants, 2 runs (20 atoms, 8×8×8 k-mesh, 6 steps): 1.8 to 2.7 min each on 16 vCPUs (AMD EPYC)."]}}